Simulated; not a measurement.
{"title": "Selective deposition: a molecule's loss from a full layer of pyridine on bare W(110), by H₂ [hydrogen]", "notation": "A star marks what is bound to the surface. Where an atom or a bond is called the face's, it may be the layer's.", "scope": "Only a few sorts of loss were searched, and “the by-product” is whatever leaves the layer. The co-reactant has to react within the layer. Any that splits elsewhere on the metal and diffuses in is left out. No other isomer of what leaves was searched.", "series": [{"series": "Selective deposition: a molecule's loss from a layer of pyridine on each surface, by H₂ [hydrogen]", "what_changes": "the surface"}, {"series": "Selective deposition: a molecule's loss from a layer of each inhibitor on bare W(110), by H₂ [hydrogen]", "what_changes": "the inhibitor"}, {"series": "Selective deposition: a molecule's loss from a layer of pyridine on bare W(110), by each co-reactant", "what_changes": "the co-reactant"}], "method": {"slab": "The slab was cut from the bulk crystal, with 4 atomic layers. The lowest 2 are held at the bulk's places. Its pattern was then repeated in a wider cell. It carries a layer of C₅H₄N from pyridine, held by N–W and C–W bonds (pyridine → C₅H₄N* + ½ H₂), with 7 in the cell, or 4.7 per nm². Learned potentials proposed that packing, and it's full by our own criterion. For each sort of loss up to three molecules were tried, from the half that the potential finds better held (or the nearest pairs, for a disulfide), and the easiest is given. A weaker one may go sooner, and the last ones later. For this record DFT relaxed all but the 42 held atoms of the slab's 154 (W₈₄C₃₅H₂₈N₇), in a periodic cell of 12.94 by 12.94 Å at 118° (1.48 nm²) that is 27.5 Å high.", "dft": "Plane-wave PAW DFT, with a cutoff of 510 eV (around which the plane waves fade out), a 2×2 mesh of k-points shifted from Γ by 0.5 and 0.5 of a step, Gaussian smearing of 0.2 eV and a dipole correction. Each gas is one molecule in a box, at the same cutoff. Structures were converged on r²SCAN+rVV10's own forces, to 0.03 eV/Å unless a doubt says otherwise, by our optimiser, in which a learned potential only chooses the next point. Each energy is then a single point with a search for lower electronic states, magnetic ones included. The values in optB88-vdW, rev-vdW-DF2 and RPBE are such single points on r²SCAN+rVV10's structures, and not those methods' own minima or saddles. RPBE has no dispersion term, so can put a state that dispersion binds, as it does a large adsorbed molecule, far too high.", "search_for_poses": "The bound state is the lowest unreacted one that the searches for reactions met, so only places near the reacting sites were tried.", "search_for_reactions": "The sorts of reaction were chosen by rule, from the molecule's groups and the face's sites. Each was searched with the potential PET-MAD (PET-MAD-S 1.6, learned from r²SCAN without spin), with D3(BJ) added, from many docked starts at a few sites of each kind, by climbing from half-made bonds and by driving them. DFT followed the likeliest paths of the likeliest sorts, going by their tops and by how firmly their products are held. A product is its own path's, and a lower one may lie at another site. A saddle has a negative curvature in DFT, and was followed down on both sides. No barrier was searched for between the gas, the bound state and a path's own start. A lower path, or another reaction altogether, may exist.", "warnings": "The optimiser's points go through the program's interface for dynamics, which can warn of a trajectory's energy whenever the search jumps to an unrelated structure. A real change of electronic state at a given structure shows against its single point, and is then listed as a doubt.", "states": "All of these are r²SCAN+rVV10's, unless a key names another method. An atom's number is its place in the cell, and a bonded neighbour is any atom within about 1.3 times the sum of the covalent radii, which at a saddle can be a mere contact. Energies count from the surface before the step, with any arriving gas far away. An imaginary wavenumber is from DFT's curvature along a direction that the optimiser's model gave, so its size is a lower limit. Where a molecule has no bound empty level, its LUMO is a state of its box. The dipole is the whole cell's, and is positive where its positive end is on top. Lists of vibrations hold the other atoms still, and so can give a smaller imaginary one. Positions are those of the molecule and the atoms that hold it, with the vacuum along +z."}, "known_errors": ["This method's transition states missed our check against measurements: r²SCAN+rVV10 put 18 of 19, mostly of small molecules on silicon and metals, lower against the gas than experiments do, and was off by 0.38 eV on average (76% of their mean size, or 3.7 decades in a rate at 250 °C), and rev-vdW-DF2 by 0.30 eV (59%). A second check judged r²SCAN+rVV10's mean errors by pass marks that we fixed beforehand. Its measurements are mostly of small molecules, and its desorptions mostly of weakly bound ones, near 200 K. The 55 free-energy barriers to desorption from metals were 22% off, mostly too high, which passes, but is no better than guessing one value for all (rev-vdW-DF2 was 30% off, mostly too low, and misses). Without Au and Ag r²SCAN+rVV10's error is 32%, which would miss. The 31 on bare oxides and graphite were 18% off, which passes (rev-vdW-DF2 was 29% off, and misses). The 20 prefactors of desorption were 1.5 decades off, mostly too high, which only just passes, but is no better than guessing one value for all. The 16 free-energy barriers to a first reaction on metals were 26% off, mostly too low, which misses (rev-vdW-DF2 was 26% off, mostly too low, and misses). The 14 free-energy barriers to a layer's decomposition on metals were 51% off, mostly too high, which misses, and is no better than guessing one value for all (rev-vdW-DF2 was 50% off, and misses). The worst was four times too high, in a perfect layer that left its fragments no free site, and 3 more layers gave no value. The 10 chances that a precursor reacts at a collision were 4.2 decades off, too high in 8, which misses, and is no better than guessing one value for all (rev-vdW-DF2 was 4.0 decades off, too high in 8, and misses). About half of those references are our estimates from the dose that saturates a face, whereas the calculation is for its best site. The 12 chances that H₂ or CH₄ reacts at a collision with a metal were 1.6 decades off, too high in 12, which passes (rev-vdW-DF2 was 1.0 decades off, too high in 10, and passes). The 43 full layers' densities were 27% off, which misses. On metals the outcome was right for 42 of 43 molecules that react on heating, and 18 of 27 that leave whole, which misses. Another 5 of its slowest cases hadn't ended. No rate was checked for a precursor of Mo, Ru or Hf, on a native oxide, or for any precursor on a layer.", "Outside the rates, energies are electronic ones, extrapolated to no smearing, with no zero-point, thermal or entropy terms and no spin–orbit coupling. They hold for this slab and coverage, and the slab's size wasn't varied for this case.", "The layer is one small, perfect patch, and its neighbours' rearranging adds noise to every energy. A molecule beside a gap, a step or an earlier loss may go much sooner. One that has made further bonds to the face or to its neighbours, which this layer leaves out, may go much later.", "These are calculated steps on ideal slabs, and no forecast of whether or where a film grows, even where the methods agree. A rule that we built on such steps called 22 of 50 published cases of selective deposition rightly (44%), where always saying “no selectivity” gets 25."], "doubts": ["Some of these results are doubtful; see the notes after them."], "binding": {"value": {"quantity": "adsorption energy, which is negative where it binds. With its sign turned it's the barrier to desorption, if none lies in the way of adsorption"}, "held_by": "no bond or hydrogen bond, going by distances", "shortest_distances_Å": {"its H to the face's C": 2.79}, "states": {"the surface alone": {"bonded_neighbours_Å": {"C125": "H131 1.08, C130 1.38, C126 1.40", "H131": "C125 1.08"}, "bader_charges_e": {"C125": -0.02, "H131": 0.01}, "work_function_eV": 2.75, "dipole_e_Å": 1.88}, "the free molecule": {"bonded_neighbours_Å": {"H155": "H156 0.74"}, "bader_charges_e": {"H155": 0.0}, "homo_lumo_gap_eV": {"r²SCAN+rVV10": 10.91}}, "the bound molecule": {"bonded_neighbours_Å": {"C125": "H131 1.08, C130 1.38, C126 1.40", "H131": "C125 1.08", "H155": "H156 0.74"}, "bader_charges_e": {"C125": -0.02, "H131": 0.01, "H155": 0.0, "sum over the atoms from the gas": -0.01}, "work_function_eV": 2.77, "dipole_e_Å": 1.87}}, "vibrations": {"method": "r²SCAN+rVV10, harmonic, with imaginary wavenumbers written as negative", "moving_atoms": "H2", "zero_point_energy_less_the_reactants_eV": 0.05, "wavenumbers_per_cm": [4378, 260, 219, 176, 135, 22]}, "positions_Å": "C125 2.20 10.53 16.97; C126 3.56 10.82 17.04; C130 1.63 10.25 15.74; H131 1.58 10.54 17.86; H155 1.62 7.95 17.86; H156 1.46 7.27 18.11"}, "reactions": [{"sort": "the group's replacement by the co-reactant", "equation": "C₅H₄N* + H₂ → pyridine + H*", "reacting_bonds": {"where_the_path's_search_began": "at a W atom bonded to one C and ten W, for the first molecule that was tried", "bonds_to_form": ["H156–C99"], "bonds_to_break": ["H155–H156"], "pairs_that_the_search_drew_together": ["H155–W82"], "bonds_free_to_break_or_stay": ["N98–W77", "N98–W78", "C99–W66", "C99–W78", "C99–W82"]}, "outcome": "Two saddles were found on the path.", "doubts": ["Some of these results are doubtful; see the notes after them."], "values": [{"quantity": "barrier, from the bound molecule to the highest saddle"}, {"quantity": "energy of the highest saddle, from the reactants apart", "eV": {"optB88-vdW": 0.33, "rev-vdW-DF2": 0.36, "RPBE": 0.63}}, {"quantity": "largest rise to a saddle on the path itself, between the two states that give it in r²SCAN+rVV10", "definition": "The energy of saddle 2 less that of intermediate 1. It's the path's largest rise from a minimum to a later saddle.", "eV": {"r²SCAN+rVV10": 1.02, "optB88-vdW": 0.94, "rev-vdW-DF2": 0.93, "RPBE": 0.94}, "agreement": "The slab's 3 methods with dispersion span 0.09 eV, or 9% of r²SCAN+rVV10's value."}, {"quantity": "reaction energy with all the products on the surface, from the reactants apart", "eV": {"optB88-vdW": -0.2, "rev-vdW-DF2": -0.25, "RPBE": 0.05}}, {"quantity": "reaction energy with the by-product in the gas, from the reactants apart", "eV": {"r²SCAN+rVV10": 0.58, "optB88-vdW": 0.58, "rev-vdW-DF2": 0.52, "RPBE": -1.45}, "agreement": "The slab's 3 methods with dispersion agree on the sign, and span 0.06 eV, or 10% of r²SCAN+rVV10's value. RPBE, without dispersion, has the opposite sign to r²SCAN+rVV10."}, {"quantity": "desorption energy of the by-product, which includes the surface's relaxation afterwards, with no barrier searched for"}], "states": [{"state": "the path's start", "is": "a minimum", "energy_eV": 0.19, "lengths_Å": {"H156–C99": 3.05, "H155–H156": 0.75, "H155–W82": 2.88, "N98–W77": 2.21, "N98–W78": 2.21, "C99–W66": 2.4, "C99–W78": 2.42, "C99–W82": 2.16}, "other_bonds_since_the_reactants": "W64–N148 and W69–C149 parted"}, {"state": "saddle 1", "is": "a saddle", "lengths_Å": {"H156–C99": 3.09, "H155–H156": 0.76, "H155–W82": 3.29, "N98–W77": 2.21, "N98–W78": 2.21, "C99–W66": 2.4, "C99–W78": 2.42, "C99–W82": 2.17}, "angles_deg": {"H155–H156–C99": 146, "W66–C99–H156": 129, "W78–C99–H156": 137, "W82–C99–H156": 66}, "imaginary_wavenumber_per_cm": 212, "bonded_neighbours_Å": {"W66": "C99 2.40, 10 W at 2.67 to 3.18", "W77": "N98 2.21, 10 W at 2.66 to 3.22", "W78": "N98 2.21, C99 2.42, 10 W at 2.68 to 3.22", "W82": "C99 2.17, 10 W at 2.66 to 3.22", "N98": "C97 1.38, C99 1.45, W77 2.21, W78 2.21", "C99": "C100 1.44, N98 1.45, W82 2.17, W66 2.40, W78 2.42", "H155": "H156 0.76", "H156": "H155 0.76"}, "bader_charges_e": {"W66": 0.16, "W77": 0.24, "W78": 0.27, "W82": 0.24, "N98": -1.3, "C99": -0.29, "H155": -0.02, "H156": -0.02}, "work_function_eV": 2.68, "dipole_e_Å": 1.94}, {"state": "intermediate 1", "is": "a minimum", "energy_eV": -1.35, "lengths_Å": {"H156–C99": 2.67, "H155–H156": 2.59, "H155–W82": 3.77, "N98–W77": 2.22, "N98–W78": 2.21, "C99–W66": 2.38, "C99–W78": 2.4, "C99–W82": 2.18}, "bonded_neighbours_Å": {"W66": "C99 2.38, 10 W at 2.67 to 3.20", "W77": "N98 2.22, 10 W at 2.64 to 3.19", "W78": "N98 2.21, C99 2.40, 10 W at 2.68 to 3.24", "W82": "H156 1.89, C99 2.18, 10 W at 2.68 to 3.24", "N98": "C97 1.38, C99 1.45, W78 2.21, W77 2.22", "C99": "C100 1.44, N98 1.45, W82 2.18, W66 2.38, W78 2.40", "H155": "W64 1.86, W84 1.99, W81 2.16", "H156": "W81 1.86, W82 1.89"}, "bader_charges_e": {"W66": 0.17, "W77": 0.26, "W78": 0.27, "W82": 0.42, "N98": -1.3, "C99": -0.28, "H155": -0.46, "H156": -0.43}, "work_function_eV": 2.71, "dipole_e_Å": 1.91, "other_bonds_since_the_reactants": "W64–H155, W81–H155, W81–H156, W82–H156 and W84–H155 formed"}, {"state": "saddle 2", "is": "a saddle", "energy_eV": -0.33, "lengths_Å": {"H156–C99": 1.46, "H155–H156": 2.68, "H155–W82": 3.07, "N98–W77": 2.25, "N98–W78": 2.2, "C99–W66": 2.48, "C99–W78": 2.49, "C99–W82": 2.19}, "angles_deg": {"H155–H156–C99": 168, "W66–C99–H156": 115, "W78–C99–H156": 131, "W82–C99–H156": 54}, "imaginary_wavenumber_per_cm": 688, "bonded_neighbours_Å": {"W66": "C99 2.48, 10 W at 2.67 to 3.19", "W77": "N98 2.25, 10 W at 2.66 to 3.26", "W78": "N98 2.20, C99 2.49, 10 W at 2.67 to 3.20", "W82": "H156 1.79, C99 2.19, 10 W at 2.66 to 3.20", "N98": "C97 1.38, C99 1.44, W78 2.20, W77 2.25", "C99": "N98 1.44, C100 1.45, W82 2.19, W66 2.48, W78 2.49", "H155": "W81 1.87, W64 1.87", "H156": "W82 1.79"}, "bader_charges_e": {"W66": 0.12, "W77": 0.23, "W78": 0.25, "W82": 0.29, "N98": -1.3, "C99": -0.13, "H155": -0.43, "H156": -0.14}, "work_function_eV": 2.71, "dipole_e_Å": 1.91, "other_bonds_since_the_reactants": "W64–H155 and W81–H155 formed"}, {"state": "the path's end", "is": "a minimum", "lengths_Å": {"H156–C99": 1.23, "H155–H156": 2.74, "H155–W82": 2.94, "N98–W77": 2.28, "N98–W78": 2.17, "C99–W66": 2.5, "C99–W78": 2.54, "C99–W82": 2.23}, "bonded_neighbours_Å": {"W66": "C99 2.50, 10 W at 2.67 to 3.19", "W77": "N98 2.28, 10 W at 2.66 to 3.26", "W78": "N98 2.17, C99 2.54, 10 W at 2.67 to 3.20", "W82": "H156 1.88, C99 2.23, 10 W at 2.63 to 3.20", "N98": "C97 1.38, C99 1.46, W78 2.17, W77 2.28", "C99": "H156 1.23, N98 1.46, C100 1.46, W82 2.23, W66 2.50, W78 2.54", "H155": "W81 1.85, W64 1.90", "H156": "C99 1.23, W82 1.88"}, "bader_charges_e": {"W66": 0.12, "W77": 0.22, "W78": 0.27, "W82": 0.22, "N98": -1.29, "C99": -0.12, "H155": -0.43, "H156": -0.07}, "work_function_eV": 2.72, "dipole_e_Å": 1.91, "other_bonds_since_the_reactants": "W64–H155, W81–H155 and W82–H156 formed"}, {"state": "the surface after the step", "is": "a minimum", "lengths_Å": {"H155–W82": 1.92}, "bonded_neighbours_Å": {"W66": "10 W at 2.65 to 3.18", "W77": "10 W at 2.59 to 3.19", "W78": "C109 2.14, 10 W at 2.69 to 3.15", "W82": "H155 1.92, 10 W at 2.66 to 3.27", "H155": "W81 1.86, W82 1.92"}, "bader_charges_e": {"W66": -0.06, "W77": -0.05, "W78": 0.28, "W82": 0.11, "H155": -0.46}, "work_function_eV": 2.78, "dipole_e_Å": 1.85, "other_bonds_since_the_reactants": "W78–C109, W81–H155 and W83–N108 formed"}, {"state": "the leaving gas", "is": "a molecule of C₅H₅N", "lengths_Å": {"H156–C99": 1.09}, "bonded_neighbours_Å": {"N98": "C97 1.33, C99 1.33", "C99": "H156 1.09, N98 1.33, C100 1.39", "H156": "C99 1.09"}, "bader_charges_e": {"N98": -1.24, "C99": 0.58, "H156": 0.03}, "homo_lumo_gap_eV": {"r²SCAN+rVV10": 4.56}}], "vibrations_at_its_top": {"method": "r²SCAN+rVV10, harmonic, with imaginary wavenumbers written as negative", "moving_atoms": "C5H6N", "zero_point_energy_less_the_reactants_eV": 0.07, "wavenumbers_per_cm": [4122, 3201, 3179, 3150, 3096, 1598, 1486, 1446, 1376, 1239, 1196, 1137, 1076, 1027, 1008, 967, 928, 838, 809, 721, 660, 628, 612, 557, 497, 434, 329, 291, 261, 239, 201, 183, 144, 105, 100, -233]}, "positions_Å": {"saddle 1": "W66 -0.59 8.22 12.65; W77 -2.96 4.39 12.67; W78 -3.13 7.11 12.67; W82 -0.36 5.47 12.60; C95 -1.53 7.11 16.59; C96 -2.65 6.23 16.70; C97 -3.15 5.65 15.58; N98 -2.57 5.78 14.34; C99 -1.35 6.56 14.20; C100 -0.94 7.29 15.37; H101 -1.16 7.64 17.46; H102 -3.14 6.07 17.65; H103 -4.03 5.03 15.59; H104 -0.10 7.97 15.26; H155 0.69 3.54 15.05; H156 0.11 4.01 15.16", "the surface after the step": "W66 -0.56 8.21 12.60; W77 -2.96 4.39 12.57; W78 -3.10 7.09 12.67; W81 -0.19 2.81 12.72; W82 -0.42 5.50 12.62; H155 -0.07 4.18 13.97"}, "notes_on_the_results": {"doubts": ["At saddle 1 none of the step's own bonds is clearly forming or breaking: each is either well beyond a bond's length or little changed by the unstable mode, in which H156 moves most. So it's either a very loose saddle or that of another motion on the way, such as a group's turning. Values that rest on it are this path's, and a better path may lie lower."]}}], "notes_on_the_results": {"doubts": ["The layer is crowded, in that its weakest molecule gains 1.6 eV less than a lone one in r²SCAN+rVV10. Any one molecule's loss can relieve that, so a fast loss may only thin the layer."]}, "run_times": ["r²SCAN+rVV10 relaxation, with the learned potential PET-MAD choosing the steps, 9 runs (145 to 156 atoms): 204 to 809 s each on 16 vCPUs (AMD EPYC, Intel Xeon).", "r²SCAN+rVV10 single point, with a search for lower electronic states, 17 runs (145 to 156 atoms): 1,053 to 1,450 s each on 16 vCPUs (AMD EPYC, Intel Xeon).", "r²SCAN+rVV10 relaxation of a molecule in the DFT code, with the learned potential PET-MAD choosing the steps, 3 runs (2 to 11 atoms): 15 to 46 s each on 8 vCPUs (AMD EPYC).", "r²SCAN+rVV10 single point of a molecule in the DFT code, with a search for lower electronic states, 3 runs (2 to 11 atoms): 15 to 61 s each on 8 vCPUs (AMD EPYC).", "search for the step's paths with the learned potential PET-MAD and D3(BJ) (156 atoms): 5,889 s on 32 vCPUs (AMD EPYC).", "r²SCAN+rVV10 search for saddles and their ends in the DFT code, with the learned potential PET-MAD choosing the steps (156 atoms): 4,901 s on 16 vCPUs (Intel Xeon).", "r²SCAN+rVV10 search for saddles and their ends in the DFT code, with the learned potential PET-MAD choosing the steps, 5 runs (156 atoms): 132 to 1,443 s each on one H200.", "anneals by molecular dynamics, and relaxations with a learned potential, and not DFT, 2 runs (145 atoms): 22 to 30 s each on one shared H100.", "rev-vdW-DF2 single point of a molecule in the DFT code, with a search for lower electronic states, 3 runs (2 to 11 atoms): 9 to 37 s each on 8 vCPUs (AMD EPYC, Intel Xeon).", "optB88-vdW single point of a molecule in the DFT code, with a search for lower electronic states, 3 runs (2 to 11 atoms): 10 to 27 s each on 8 vCPUs (AMD EPYC, Intel Xeon).", "RPBE single point of a molecule in the DFT code, with a search for lower electronic states, 3 runs (2 to 11 atoms): 5 to 16 s each on 8 vCPUs (AMD EPYC, Intel Xeon).", "rev-vdW-DF2 single point, with a search for lower electronic states, 2 runs (145 to 154 atoms): 669 to 697 s each on 16 vCPUs (AMD EPYC).", "optB88-vdW single point, with a search for lower electronic states, 2 runs (145 to 154 atoms): 657 to 661 s each on 16 vCPUs (AMD EPYC).", "RPBE single point, with a search for lower electronic states, 2 runs (145 to 154 atoms): 751 to 829 s each on 16 vCPUs (AMD EPYC, Intel Xeon).", "rev-vdW-DF2 single points on 6 structures in the DFT code, with a search for lower electronic states (156 atoms): 4,089 s on 16 vCPUs (AMD EPYC).", "optB88-vdW single points on 6 structures in the DFT code, with a search for lower electronic states (156 atoms): 3,529 s on 16 vCPUs (AMD EPYC).", "RPBE single points on 6 structures in the DFT code, with a search for lower electronic states (156 atoms): 3,575 s on 16 vCPUs (AMD EPYC).", "rev-vdW-DF2 single points on 4 structures in the DFT code, with a search for lower electronic states (156 atoms): 2,648 s on 16 vCPUs (AMD EPYC).", "optB88-vdW single points on 4 structures in the DFT code, with a search for lower electronic states (156 atoms): 2,450 s on 16 vCPUs (AMD EPYC).", "RPBE single points on 4 structures in the DFT code, with a search for lower electronic states (156 atoms): 3,565 s on 16 vCPUs (AMD EPYC).", "r²SCAN+rVV10 force constants by finite differences in the DFT code, 5 runs (145 to 156 atoms): 325 to 6,656 s each on 16 vCPUs (AMD EPYC, Intel Xeon).", "r²SCAN+rVV10 force constants by finite differences in the DFT code, 2 runs (2 to 11 atoms): 29 to 943 s each on 8 vCPUs (AMD EPYC, Intel Xeon)."]}